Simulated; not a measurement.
{"material": "amorphous SiO₂/largely crystalline HfO₂ with an oxide layer of 75% Ti and 25% Tb", "family": "dipole layers between amorphous silica and largely crystalline hafnia", "design": {"dopant": "Tb", "codopant": "Ti", "share": 75}, "added_cations_1e14_per_cm2": {"Tb": 1.81, "Ti": 5.44}, "method": "Learned potentials made this structure. NEP89 quenched the two films, and PET-MAD relaxed them, and then, with every mass set to 25 u, melted the middle of the stack at 5000 K, held it at 3200 K for 4.5 ps, cooled it to 1400 K in 9 ps and then to 100 K, and relaxed it. r²SCAN in our DFT code at 500 eV (PAW, Γ point, dipole correction) then relaxed it for up to 12 steps, towards 0.12 eV/Å. Atoms tagged 0 stayed where the potentials put them, and those tagged 2 moved as one body. The undoped stacks' and crystalline oxides' values were calculated beforehand in our DFT code, with the same PAW files. A threshold shift is the vacuum step of a blank, which is the same stack with a layer of HfO₂, less this stack's. The learned potential is poor for open 4f shells, so it melted Y in place of Tb, and only the DFT relaxation tells the two apart. There Tb is trivalent, with its 4f electrons held in the core, so their levels are left out of the gap.", "check_against_measurements": "This method missed its check: for six elements, differences between mean shifts were 0.32 V off, where 0.25 was allowed and predicting no change gives 0.44. That supports a large change's direction, and not its size. The other quantities are unchecked. No measured shift was compared for Tb. Measured with Ti alone, in other stacks: about +0.25 V for 1 nm of its oxide (Maeng et al., Applied Physics Letters 96, 082905, 2010).", "limits": "There is no silicon channel, gate metal or fixed charge, and the layer was put at the interface by hand. The potentials have no explicit long-range electrostatics. PET-MAD's energies favour large dipoles more than r²SCAN's do, so it probably exaggerates differences between layers. The slab's free faces can set its gap. The melt's height is fixed by an assumed volume for each oxide, which the added thickness mostly repeats.", "note": "This is one small glass. Its step scatters from glass to glass by 0.6 to 1.2 V, depending on the layer, so only the mean of many is a prediction. A state's shares are as our DFT code divides it among the atoms, and another division would give other shares.", "caution": "Some of these results are doubtful; see the notes after them.", "zero_of_the_shifts": "The blank only adds HfO₂ to HfO₂, which should shift nothing, yet its vacuum step lies 0.26 ± 0.05 V from that of the stack with no layer, for an unknown cause. So the zero of these shifts is unsure by about that much, and those from the blank were mostly more negative than the measured ones. This layer's mean shift is negative from the blank and positive from the stack with no layer, so the calculation doesn't show which way it moves a threshold.", "threshold_shift_of_all_cells_V": {"mean": -0.127, "standard_error": 0.06, "cells": 128, "mean_from_the_stack_with_no_layer": 0.138}, "r2SCAN": {"vacuum_step_hafnia_less_silica_eV": -0.645, "slab_gap_eV": 2.618, "highest_filled_state_shares": {"O": 0.94, "Si": 0.0, "Hf": 0.06, "Ti": 0.0, "Tb": 0.0}, "lowest_empty_state_shares": {"O": 0.19, "Si": 0.01, "Hf": 0.02, "Ti": 0.78, "Tb": 0.01}, "threshold_shift_V": -1.177, "largest_force_left_eV_per_angstrom": 0.094, "dopants": {"Tb": {"effective_coordination_number": 5.35, "oxygen_bond_angstrom": 2.296, "share_of_its_oxygens_on_Si": 0.46, "share_of_its_oxygens_on_Hf": 0.46}, "Ti": {"effective_coordination_number": 3.98, "oxygen_bond_angstrom": 1.857, "share_of_its_oxygens_on_Si": 0.29, "share_of_its_oxygens_on_Hf": 0.52}}, "Si_O_Si_bridges": 43, "oxygens_on_one_Si": 10, "O_O_bonds": 0}, "structure_from_the_learned_potentials": {"cell_angstrom": [10.5, 10.5, 29.0], "elements": "O O Si O O O O O O Si Si Si Si O O Si O Si O O O Si Si O O Si O O Si O O O O Si O Si Si O O Si O O O O O O O O Si O O O Si O O O O Si Si Si Si O Si Si O O O O O Si O O Hf O O Hf O Hf Hf O O O Hf Hf O O Hf O Hf O Hf O O O Hf O Hf O O O O O Hf O O O O O O O O O O O O O O O O Hf O O Hf Hf O O O Hf O O Hf Hf O O O Hf O O Hf Hf O Hf Hf Hf O Ti Tb O O O O O O O Ti Tb O O O O Ti Ti Ti Ti O O O", "tags": "11001001010010001110111011101010100111100110100101100101011000010011101021212121212121112222221211111221222211121111211111121122221122221221212211111111111111111111111", "positions_angstrom": [[1.905, 4.718, 11.836], [4.723, 8.445, 9.908], [0.344, 5.976, 6.177], [9.718, 9.804, 5.365], [4.429, 1.83, 9.999], [4.152, 6.838, 7.863], [7.251, 0.693, 5.249], [9.096, 4.168, 10.851], [0.529, 8.757, 7.484], [6.124, 8.971, 10.592], [0.458, 9.596, 8.856], [3.5, 6.407, 6.436], [5.856, 4.771, 12.04], [6.832, 5.11, 6.727], [0.654, 3.058, 7.908], [5.507, 4.121, 6.595], [6.669, 10.304, 9.759], [8.913, 8.373, 10.874], [7.886, 5.624, 9.097], [6.113, 8.684, 7.869], [1.396, 2.549, 10.344], [5.387, 3.087, 9.604], [8.408, 5.642, 10.633], [4.323, 5.068, 5.98], [0.976, 10.36, 12.267], [1.99, 9.411, 11.484], [5.086, 4.227, 10.728], [5.189, 3.599, 8.103], [0.426, 2.076, 9.163], [5.562, 2.706, 5.723], [7.173, 5.607, 11.668], [8.28, 10.356, 7.453], [8.934, 9.228, 12.207], [6.818, 10.139, 8.136], [4.544, 0.043, 5.333], [1.737, 3.093, 11.824], [4.045, 1.258, 11.488], [5.935, 9.18, 12.165], [9.608, 9.16, 9.639], [5.759, 1.071, 5.886], [3.595, 9.379, 7.484], [7.5, 8.845, 14.75], [6.97, 2.775, 9.812], [9.48, 6.137, 7.106], [3.105, 2.353, 12.248], [8.721, 3.647, 7.457], [3.735, 7.748, 5.474], [1.662, 9.212, 9.888], [0.486, 8.895, 5.85], [9.432, 1.886, 9.744], [9.496, 6.806, 10.984], [1.92, 6.02, 6.654], [4.563, 8.34, 8.288], [8.139, 1.947, 11.977], [1.916, 9.595, 5.405], [4.854, 5.819, 12.714], [0.292, 7.362, 5.28], [4.417, 6.402, 14.139], [6.76, 1.97, 12.905], [8.717, 0.44, 5.981], [3.476, 9.358, 5.855], [0.119, 4.393, 5.698], [10.071, 3.192, 6.692], [8.381, 2.74, 10.558], [9.642, 1.796, 5.98], [0.574, 0.648, 8.48], [3.41, 10.28, 11.495], [0.548, 2.694, 12.899], [5.448, 1.238, 12.318], [8.234, 5.179, 7.594], [7.389, 7.973, 10.404], [5.866, 0.78, 7.483], [6.639, 5.937, 22.224], [4.994, 10.446, 15.078], [4.89, 7.051, 21.933], [5.838, 6.04, 17.13], [6.638, 4.564, 23.696], [4.942, 4.036, 19.538], [1.392, 3.274, 23.324], [3.06, 2.194, 16.216], [3.141, 4.565, 23.695], [6.338, 8.85, 19.476], [8.39, 8.524, 23.32], [4.936, 10.247, 19.608], [1.393, 9.779, 21.737], [10.107, 0.028, 20.016], [8.128, 9.73, 19.586], [1.536, 5.671, 17.893], [3.139, 5.937, 22.221], [3.14, 9.814, 23.696], [10.14, 0.691, 22.22], [10.14, 4.567, 23.697], [3.14, 2.124, 23.751], [6.64, 7.374, 23.749], [1.497, 9.882, 19.596], [1.392, 4.528, 21.74], [8.671, 3.195, 19.005], [6.776, 0.735, 20.102], [9.061, 2.571, 14.783], [8.788, 8.027, 18.734], [4.695, 7.978, 14.341], [8.388, 4.529, 21.741], [8.39, 3.273, 23.324], [10.451, 6.09, 20.081], [10.14, 2.125, 23.748], [3.139, 7.373, 23.746], [4.89, 1.802, 21.933], [10.14, 7.376, 23.748], [1.103, 8.239, 18.343], [10.154, 3.016, 20.201], [9.58, 2.047, 17.486], [8.388, 9.778, 21.736], [9.666, 4.62, 18.194], [6.869, 4.021, 19.41], [5.075, 6.095, 18.984], [3.023, 0.572, 20.155], [8.39, 7.053, 21.932], [2.99, 5.254, 20.048], [4.681, 4.074, 17.427], [4.902, 1.837, 17.038], [3.356, 8.662, 19.562], [5.915, 8.033, 16.805], [4.154, 8.944, 16.129], [6.64, 0.688, 22.223], [3.66, 6.923, 16.905], [4.809, 2.064, 18.986], [10.139, 9.817, 23.69], [1.391, 8.524, 23.32], [4.89, 9.775, 21.739], [1.392, 1.805, 21.933], [10.051, 6.64, 18.116], [0.997, 4.394, 19.658], [4.891, 4.526, 21.738], [6.641, 2.124, 23.749], [6.641, 9.815, 23.695], [4.891, 8.521, 23.322], [0.954, 3.544, 15.728], [8.39, 1.804, 21.932], [3.14, 0.688, 22.224], [3.046, 6.894, 18.787], [1.39, 7.054, 21.931], [7.936, 8.329, 16.633], [10.139, 5.939, 22.224], [4.891, 3.272, 23.322], [1.855, 3.032, 18.354], [1.375, 2.05, 17.019], [2.846, 4.735, 16.266], [6.339, 3.538, 13.039], [2.784, 6.017, 14.253], [6.89, 2.051, 16.688], [7.264, 0.877, 14.014], [2.172, 9.069, 15.677], [9.979, 7.865, 16.34], [7.818, 6.286, 17.001], [1.52, 6.189, 12.84], [9.711, 0.428, 13.223], [4.501, 10.386, 17.595], [8.128, 10.224, 17.44], [10.088, 0.076, 15.485], [1.302, 0.29, 17.691], [6.185, 9.682, 13.896], [0.656, 9.343, 16.494], [8.499, 1.29, 16.282], [10.356, 3.697, 14.313], [0.085, 5.49, 13.732], [5.061, 5.462, 15.292], [1.939, 7.867, 12.144]]}, "structure_after_r2SCAN": {"cell_angstrom": [10.5, 10.5, 29.0], "elements": "O O Si O O O O O O Si Si Si Si O O Si O Si O O O Si Si O O Si O O Si O O O O Si O Si Si O O Si O O O O O O O O Si O O O Si O O O O Si Si Si Si O Si Si O O O O O Si O O Hf O O Hf O Hf Hf O O O Hf Hf O O Hf O Hf O Hf O O O Hf O Hf O O O O O Hf O O O O O O O O O O O O O O O O Hf O O Hf Hf O O O Hf O O Hf Hf O O O Hf O O Hf Hf O Hf Hf Hf O Ti Tb O O O O O O O Ti Tb O O O O Ti Ti Ti Ti O O O", "tags": "11001001010010001110111011101010100111100110100101100101011000010011101021212121212121112222221211111221222211121111211111121122221122221221212211111111111111111111111", "positions_angstrom": [[1.831, 4.786, 11.792], [4.712, 8.467, 9.902], [0.344, 5.976, 6.177], [9.718, 9.804, 5.365], [4.424, 1.944, 10.073], [4.152, 6.838, 7.863], [7.251, 0.693, 5.249], [9.079, 4.207, 10.887], [0.529, 8.757, 7.484], [6.113, 9.006, 10.574], [0.458, 9.596, 8.856], [3.5, 6.407, 6.436], [5.791, 4.943, 12.032], [6.832, 5.11, 6.727], [0.654, 3.058, 7.908], [5.507, 4.121, 6.595], [6.673, 10.331, 9.748], [8.902, 8.4, 10.881], [7.891, 5.631, 9.097], [6.113, 8.684, 7.869], [1.377, 2.567, 10.351], [5.373, 3.19, 9.635], [8.398, 5.679, 10.637], [4.323, 5.068, 5.98], [0.9, 10.518, 12.136], [1.951, 9.538, 11.447], [5.065, 4.392, 10.691], [5.189, 3.599, 8.103], [0.413, 2.076, 9.171], [5.562, 2.706, 5.723], [7.17, 5.683, 11.679], [8.28, 10.356, 7.453], [8.924, 9.245, 12.216], [6.818, 10.139, 8.136], [4.544, 0.043, 5.333], [1.657, 3.161, 11.833], [4.0, 1.368, 11.545], [5.896, 9.263, 12.12], [9.615, 9.171, 9.646], [5.759, 1.071, 5.886], [3.595, 9.379, 7.484], [7.216, 9.091, 14.69], [6.953, 2.866, 9.828], [9.48, 6.137, 7.106], [3.042, 2.451, 12.297], [8.721, 3.647, 7.457], [3.735, 7.748, 5.474], [1.694, 9.258, 9.852], [0.486, 8.895, 5.85], [9.415, 1.917, 9.778], [9.495, 6.838, 10.968], [1.92, 6.02, 6.654], [4.563, 8.34, 8.288], [8.04, 2.023, 12.004], [1.916, 9.595, 5.405], [4.826, 6.041, 12.689], [0.292, 7.362, 5.28], [4.277, 6.658, 14.076], [6.689, 2.144, 12.975], [8.717, 0.44, 5.981], [3.476, 9.358, 5.855], [0.119, 4.393, 5.698], [10.071, 3.192, 6.692], [8.356, 2.785, 10.578], [9.642, 1.796, 5.98], [0.574, 0.648, 8.48], [3.379, 10.385, 11.516], [0.432, 2.805, 12.88], [5.407, 1.306, 12.398], [8.234, 5.179, 7.594], [7.38, 8.007, 10.402], [5.866, 0.78, 7.483], [6.232, 6.395, 22.158], [4.685, 10.718, 14.904], [4.483, 7.508, 21.867], [5.535, 6.429, 17.147], [6.23, 5.022, 23.63], [4.567, 4.459, 19.509], [0.984, 3.731, 23.258], [2.7, 2.582, 16.165], [2.733, 5.022, 23.628], [5.97, 9.296, 19.405], [7.983, 8.981, 23.254], [4.544, 10.663, 19.531], [0.985, 10.236, 21.671], [9.714, 0.515, 19.951], [7.75, 10.21, 19.53], [1.162, 6.136, 17.839], [2.731, 6.395, 22.155], [2.732, 10.272, 23.63], [9.733, 1.148, 22.154], [9.732, 5.024, 23.63], [2.733, 2.581, 23.684], [6.233, 7.831, 23.682], [1.101, 10.326, 19.541], [0.984, 4.986, 21.674], [8.313, 3.605, 18.86], [6.376, 1.19, 20.029], [8.717, 3.036, 14.641], [8.464, 8.54, 18.677], [4.442, 8.256, 14.26], [7.981, 4.986, 21.675], [7.983, 3.731, 23.257], [10.042, 6.523, 20.019], [9.733, 2.583, 23.682], [2.732, 7.831, 23.68], [4.483, 2.26, 21.867], [9.733, 7.834, 23.682], [0.734, 8.691, 18.277], [9.748, 3.452, 20.111], [9.184, 2.484, 17.33], [7.981, 10.236, 21.67], [9.333, 5.039, 18.108], [6.487, 4.453, 19.225], [4.704, 6.518, 18.974], [2.62, 1.011, 20.081], [7.982, 7.51, 21.866], [2.59, 5.698, 19.994], [4.267, 4.49, 17.411], [4.517, 2.298, 17.019], [2.977, 9.095, 19.492], [5.585, 8.416, 16.774], [3.855, 9.31, 16.039], [6.232, 1.145, 22.157], [3.344, 7.294, 16.838], [4.41, 2.484, 18.951], [9.732, 10.274, 23.623], [0.984, 8.981, 23.254], [4.482, 10.233, 21.673], [0.984, 2.263, 21.867], [9.659, 7.069, 18.064], [0.598, 4.835, 19.59], [4.484, 4.984, 21.672], [6.233, 2.581, 23.683], [6.233, 10.272, 23.629], [4.483, 8.979, 23.256], [0.614, 3.908, 15.632], [7.982, 2.262, 21.866], [2.732, 1.145, 22.158], [2.701, 7.318, 18.721], [0.982, 7.511, 21.865], [7.591, 8.756, 16.618], [9.732, 6.396, 22.158], [4.484, 3.73, 23.256], [1.469, 3.504, 18.245], [1.0, 2.46, 16.947], [2.473, 5.145, 16.237], [6.191, 3.685, 13.029], [2.656, 6.211, 14.138], [6.501, 2.495, 16.575], [7.142, 1.11, 14.143], [1.866, 9.435, 15.643], [9.628, 8.283, 16.284], [7.516, 6.727, 17.073], [1.419, 6.322, 12.707], [9.631, 0.527, 13.167], [4.175, 10.805, 17.481], [7.728, 10.68, 17.326], [9.831, 0.462, 15.422], [0.936, 0.718, 17.64], [5.912, 9.903, 13.819], [0.347, 9.724, 16.471], [8.079, 1.697, 16.128], [10.123, 3.961, 14.149], [-0.052, 5.738, 13.562], [4.906, 5.811, 15.292], [1.884, 8.015, 12.11]]}, "notes_on_the_results": {"known_limit": "Where our DFT code holds a lanthanide's 4f shell in the core, it uses pslibrary's PAW files with an added f projector. That projector was set by agreement with VASP, so a repeat in VASP isn't wholly independent. "}, "run_times": ["melt and quench of 2 cells with the learned potential PET-MAD, 64 runs (167 atoms): 2,082 to 5,155 s each on 4 vCPUs (AMD EPYC, Intel Xeon).", "r²SCAN relaxation in our DFT code, 128 runs (167 atoms): 120 to 1,335 s each on 16 vCPUs (AMD EPYC, Intel Xeon).", "HSE06 single point in our DFT code, 4 runs (167 atoms): 457 to 1,070 s each on 16 vCPUs (AMD EPYC, Intel Xeon)."]}